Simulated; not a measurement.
{"formula": "Y", "space_group": "P6_3/mmc", "property": "sound speeds, the Debye temperature, and rough estimates of the thermal conductivity", "method": {"name": "Christoffel's equation for sound, starting from the crystal as relaxed in PBEsol", "program": "dft", "run_in": "PBEsol", "by_quantity": ["Debye temperature, longitudinal speed of sound, transverse speed of sound: PBEsol, from the elastic constants"], "in_general": "The elastic constants, from strained cells in the ground state's own method, give the speeds and the Debye temperature. Cahill's model gives the conductivity of a glass, and Slack's formula a rough one for the crystal, with no scattering calculated and the anharmonicity guessed from Poisson's ratio. In our test on 51 measured crystals, with r²SCAN's elastic constants, Slack's was typically off by a factor of 2.6, either way. The ground state's own program gives the stresses. Our own scripts fit the elastic constants to them, and apply the published formulas."}, "values": {"longitudinal_sound_speed_of_a_polycrystal_in_km/s": 4.07, "shear_sound_speed_of_a_polycrystal_in_km/s": 2.38, "Debye_mean_of_the_sound_speeds_in_km/s": 2.64, "highest_sound_speed_in_any_direction_in_km/s": 4.26, "lowest_sound_speed_in_any_direction_in_km/s": 2.35, "acoustic_impedance_of_a_polycrystal_in_MRayl": 19.2, "Debye_temperature_from_the_elastic_constants_in_K": 249, "least_lattice_thermal_conductivity_at_300_K_by_Cahill's_model_in_W/(m_K)": 0.47, "lattice_thermal_conductivity_at_300_K_by_Slack's_formula_in_W/(m_K)": null}, "structure": {"cell": {"a": 3.599, "c": 5.584}, "sites": [["Y", "2c", "1/3", "2/3", 0.25]], "relaxed_in": "PBEsol", "starting_structure": "a measured one from the Crystallography Open Database"}, "notes_on_the_results": {"notes": ["Sound, from the elastic constants by the DFT code's PBEsol: in a polycrystal 4.07 km/s lengthwise and 2.38 in shear, from a bulk modulus of 42.5 GPa, a shear modulus of 26.7 GPa and a density of 4.71 g/cm³. Its acoustic impedance is 19.2 MRayl.", "The three waves' speeds in km/s are 4.03, 2.36 and 2.35 along a; 4.26, 2.35 and 2.35 along c. Over all directions they range from 2.35 to 4.26.", "Debye temperature: 249 K, from a mean speed of 2.64 km/s, which is over the single crystal's directions and weights the slowest waves most.", "Cahill's model gives 0.47 W/(m K) at 300 K for the conductivity that its lattice would have as a glass, which is roughly the least that it could have.", "In PBEsol it is a metal, whose electrons carry and scatter heat, so Slack's estimate is left out."]}, "run_times": {"this_calculation": ["PBEsol relaxation in a fixed cell for the elastic constants, 2 runs (2 atoms, 7,935 k-points, 1 step): 3 to 6 s each on 4 vCPUs.", "PBEsol relaxation in a fixed cell for the elastic constants, 2 runs (2 atoms, 7,935 k-points, 3 steps): 12 to 32 s each on 16 vCPUs (AMD EPYC).", "Together these used 12 vCPU-minutes."]}}